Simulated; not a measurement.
{"formula": "LaCuAsF", "space_group": "P4/nmm", "property": "orbital make-up of the electronic states", "method": {"name": "r²SCAN, with Löwdin's projections of the states", "program": "our DFT code", "known_error": "In our tests on 61 crystals, our DFT code and VASP agreed within 0.05 eV on a centre and 1 point on a share nine times in ten, but another choice of orbitals often changes a share by 10 to 60% of itself, and typically moves a centre by 0.1 eV, or by 0.3 for an early metal's d and 0.7 for a metal's p."}, "notes": ["Our DFT code projects the states on free atoms' orbitals, made orthogonal by Löwdin's method, and our own script averages over energy, so counts and shares are approximate.", "A shell's centre is the mean energy of the middle 80% of its filled states, over all its element's atoms, and its marks are the means around their 10% and 90% points. Its count includes its share of the bonds, so a formally empty shell has one too.", "What a shell has below the lowest energy that is counted, as in the 2s bands of N, O and F, is left out, so its count can be short.", "Energies are from the Fermi level, and states are counted down to −12 eV, or −17 for As 4s. A shell may have gaps between its marks, so its centre is a mean and needn't be a level. Weight in a distant band can pull a mark far out, and the centre too.", "Densities of states are of both spins, and are converged to about 5%, except beside narrow peaks and in dips. Those at the Fermi level are averaged over about 0.1 eV, so beside a steep edge they take in its tail.", "The rest of the states lies in shells that aren't named, such as most elements' outer s, or in no orbital, as between the atoms. Most metals' empty p shells aren't projected on, so their neighbours' counts and shares take in part of that weight.", "The d shell of La is wide enough to take in part of the neighbours' states, so its weight in the filled states and at the Fermi level can be too high.", "The f shell of La is empty in the free atom, so its count is mixed in from other states, and its weight in the filled states and at the Fermi level depends much on the projection.", "The remaining notes are on the crystal's structure and ground state.", "r²SCAN puts Cu's and Ag's filled d levels too high, so such a compound's gap is typically 0.6 to 1.1 eV too narrow, and can close."], "values": {"filled_shells": {"La 5d": {"electrons_per_atom": 1.6, "centre_eV": -4.35, "lower_mark_eV": -9.7, "upper_mark_eV": -1.1}, "La 4f": {"electrons_per_atom": 0.2, "centre_eV": -3.14, "lower_mark_eV": -7.7, "upper_mark_eV": -0.8}, "Cu 3d": {"electrons_per_atom": 9.7, "centre_eV": -3.29, "lower_mark_eV": -4.4, "upper_mark_eV": -1.9}, "As 4s": {"electrons_per_atom": 1.5, "centre_eV": -11.54, "lower_mark_eV": -12.1, "upper_mark_eV": -8.4}, "As 4p": {"electrons_per_atom": 4.0, "centre_eV": -3.43, "lower_mark_eV": -5.5, "upper_mark_eV": -1.1}, "F 2p": {"electrons_per_atom": 5.5, "centre_eV": -7.56, "lower_mark_eV": -8.1, "upper_mark_eV": -6.9}}, "states_at_the_fermi_level_per_eV_per_atom": 0.035, "mean_states_per_eV_per_atom_in_ranges_from_the_fermi_level": {"−1.5 to 0 eV": 0.3, "−0.3 to 0 eV": 0.04, "0 to 0.3 eV": 0.028, "0 to 1.5 eV": 0.31}, "shares_at_the_fermi_level_percent": {"As 4p": 39, "La 5d": 24, "Cu 3d": 18, "La 4f": 12, "F 2p": 1, "the rest": 6}, "states_at_the_fermi_level_per_eV_per_atom_of_its_element": {"La 5d": 0.033, "La 4f": 0.017, "Cu 3d": 0.026, "As 4s": 0.0, "As 4p": 0.053, "F 2p": 0.001}}, "structure": {"origin_choice": 2, "cell": {"a": 4.024, "c": 8.615}, "sites": [["La", "2c", 0.25, 0.25, 0.3124], ["Cu", "2a", 0.75, 0.25, 0], ["As", "2c", 0.25, 0.25, 0.829], ["F", "2b", 0.75, 0.25, 0.5]], "relaxed_in": "r²SCAN", "starting_structure": "a calculated one from the Alexandria database"}, "ground_state": {"method": "r²SCAN", "program": "our DFT code", "energy_above_hull_meV_per_atom": 0, "magnetic_order": "none"}, "notes_on_the_results": {"notes": ["Within 1.5 eV of the Fermi level the density of states, per eV and atom and averaged over about 0.1 eV, is highest (1.46) at the upper end of that range. Within 1.5 eV of the Fermi level it is lowest (0.025) at +0.05 eV."]}, "run_times": {"this_property": ["Our DFT code, r²SCAN single point with density of states (8 atoms, 324 k-points, 2,048-point k-mesh for the density of states): 41 s on 4 vCPUs (AMD EPYC)."]}}